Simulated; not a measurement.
{"formula": "SrLa7Cu4Sn4O24", "space_group": "Pm", "property": "Bader charges", "method": {"name": "r²SCAN, with Bader's analysis of the density", "program": "our DFT code", "known_error": "In our tests on over 100 crystals, our DFT code's and VASP's mean charges of an element differed by 0.01 e in the median, and by about 0.3 e at most, in perchlorates, where our DFT code's match a calculation with all the electrons."}, "notes": ["Sites are numbered by element in the order of the structure's list, and are given only where an element's atoms differ by 0.05 e or more.", "A Bader charge is not an oxidation state: in a salt it's usually smaller, and in an alloy it also counts how the atoms share the space.", "Our own script averages the atoms' charges, and gives any maximum of the density on a bond between two like atoms of a non-metal or metalloid to those atoms.", "Electrons between the atoms, as in an electride, count as an atom's unless the density has a maximum there.", "The values leave out spin–orbit coupling.", "The remaining notes are on the crystal's structure and ground state.", "Without a U, r²SCAN can turn an insulating oxide or halide with moments into a metal.", "r²SCAN can give a metal moments that are too large, or that the real one lacks, and can choose the wrong order."], "structure": {"cell": {"a": 7.818, "b": 7.821, "c": 8.425, "beta": 91.08}, "sites": [["Sr", "1a", -0.0016, 0, 0.0006], ["La", "1a", 0.0039, 0, 0.4399], ["La", "1a", 0.49, 0, 0.4325], ["La", "1a", 0.5081, 0, 0.9926], ["La", "1b", 0.4468, 0.5, 0.02], ["La", "1b", 0.4472, 0.5, 0.4686], ["La", "1b", 0.9392, 0.5, 0.475], ["La", "1b", 0.9562, 0.5, 0.0337], ["Cu", "2c", 0.2242, 0.2493, 0.2311], ["Cu", "2c", 0.7245, 0.2497, 0.2322], ["Sn", "2c", 0.2224, 0.2489, 0.7341], ["Sn", "2c", 0.7246, 0.2497, 0.7344], ["O", "1a", 0.2069, 0, 0.2227], ["O", "1a", 0.258, 0, 0.8107], ["O", "1a", 0.6477, 0, 0.7], ["O", "1a", 0.7477, 0, 0.2631], ["O", "1b", 0.1934, 0.5, 0.6523], ["O", "1b", 0.2496, 0.5, 0.2509], ["O", "1b", 0.6975, 0.5, 0.2095], ["O", "1b", 0.803, 0.5, 0.7655], ["O", "2c", 0.1765, 0.3048, 0.9648], ["O", "2c", 0.2764, 0.2024, 0.5018], ["O", "2c", 0.4742, 0.2237, 0.1977], ["O", "2c", 0.4746, 0.3037, 0.7915], ["O", "2c", 0.6778, 0.2961, 0.4971], ["O", "2c", 0.761, 0.211, 0.9716], ["O", "2c", 0.9721, 0.2017, 0.6655], ["O", "2c", 0.9744, 0.2785, 0.2698]], "relaxed_in": "r²SCAN", "starting_structure": "a calculated one from the Materials Project"}, "values": {"mean_charges_e": {"Sr": 1.62, "La": 2.16, "Cu": 1.21, "Sn": 2.55, "O": -1.33}, "charges_of_unlike_sites_e": {"O1": -1.25, "O2": -1.37, "O3": -1.37, "O4": -1.25, "O5": -1.36, "O6": -1.25, "O7": -1.25, "O8": -1.37, "O9": -1.35, "O10": -1.35, "O11": -1.25, "O12": -1.37, "O13": -1.35, "O14": -1.36, "O15": -1.37, "O16": -1.26}, "mean_basin_volumes_Å3": {"Sr": 16.1, "La": 17.7, "Cu": 8.5, "Sn": 9.7, "O": 12.6}}, "ground_state": {"method": "r²SCAN", "program": "our DFT code", "energy_above_hull_meV_per_atom": 27, "magnetic_order": "antiferromagnetic"}, "notes_on_the_results": {"notes": ["The remaining notes are on the crystal's structure and ground state.", "The ground state's Fermi level lies about 0.2 eV below a gap of about 0.5 eV, with 1 hole between them for every 40 atoms."]}, "run_times": {"this_property": ["Our DFT code, r²SCAN single point with Bader charges (40 atoms, 192 k-points, spin-polarised): 12 min on 16 vCPUs (AMD EPYC)."]}}